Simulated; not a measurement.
{"formula": "RbIn2AcCl6", "space_group": "R3", "property": "Bader charges", "method": {"name": "r²SCAN+rVV10, with Bader's analysis of the density", "program": "our DFT code", "known_error": "In our tests on over 100 crystals, our DFT code's and VASP's mean charges of an element differed by 0.01 e in the median, and by about 0.3 e at most, in perchlorates, where our DFT code's match a calculation with all the electrons."}, "notes": ["A Bader charge is not an oxidation state: in a salt it's usually smaller, and in an alloy it also counts how the atoms share the space.", "Our own script averages the atoms' charges, and gives any maximum of the density on a bond between two like atoms of a non-metal or metalloid to those atoms.", "The values leave out spin–orbit coupling.", "The remaining notes are on the crystal's structure and ground state.", "The gap of a halide in r²SCAN+rVV10 is typically 25 to 35% too narrow, by our tests."], "caution": "The crystal's structure or ground state is in some doubt; see the notes after the results.", "values": {"mean_charges_e": {"Rb": 0.86, "In": 0.78, "Ac": 2.25, "Cl": -0.78}, "mean_basin_volumes_Å3": {"Rb": 28.1, "In": 33.4, "Ac": 25.9, "Cl": 34.6}}, "structure": {"cell": {"a": 8.199, "c": 17.015}, "sites": [["Rb", "3a", 0, 0, 0], ["In", "3a", 0, 0, 0.2525], ["In", "3a", 0, 0, 0.7685], ["Ac", "3a", 0, 0, 0.5282], ["Cl", "9b", 0.0275, 0.4107, 0.8025], ["Cl", "9b", 0.0849, 0.6747, 0.3146]], "relaxed_in": "r²SCAN+rVV10", "starting_structure": "a calculated one from the Alexandria database"}, "ground_state": {"method": "r²SCAN+rVV10", "program": "our DFT code", "energy_above_hull_meV_per_atom": 115, "magnetic_order": "none"}, "notes_on_the_results": {"notes": ["The remaining notes are on the crystal's structure and ground state.", "The crystal's relaxation moved far from the starting structure."]}, "run_times": {"this_property": ["Our DFT code, r²SCAN+rVV10 single point with Bader charges (10 atoms, 5×5×5 k-mesh): 60 s on 4 vCPUs (Intel Xeon)."]}}